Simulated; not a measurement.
{"formula": "Sr2Ag3Al4Si", "space_group": "P-4m2", "property": "optical response and colour of a metal", "method": {"name": "r²SCAN", "program": "dft", "known_error": "In our tests on 21 metals, its reflectance near 633 nm missed the measured one by 4 percentage points in the median, but by 19 to 28 in copper, TiN and AuAl₂, and in an earlier test by 38 in VN."}, "notes": ["The spectrum is that of independent particles, without local fields or spin–orbit coupling. The free electrons' damping isn't calculated, but taken as 0.1 eV. The transitions between bands are smeared by 0.1 eV, and their lifetimes, which would smooth peaks and dips, are left out.", "A reflectance is a flat surface's at normal incidence, and the colour is that of its mirror reflection in daylight. They and ε are means over polarisations. The film is free-standing and has that mean ε, and the sunlight is AM1.5G. The sphere is far smaller than the wavelength, and a value for a range is a mean over photon energy. The dip is the lowest clear local minimum from 390 to 750 nm, and its place is only rough.", "r²SCAN puts the filled d bands of Ag too high, so any transitions from them begin too low, in a true metal by some tenths of an eV.", "The lowest plasmon is taken as the first energy at which ε₁ rises through zero with an ε₂ under 2, or under 5 if that zero is sharp. The strongest peak of energy loss can lie far higher. Over 8 eV ε₁ often grazes zero, so the plasmon can be many eV wide, and another zero could have counted. Its energy hasn't been tested against measurement."], "values": {"unscreened_plasma_energy_of_free_electrons_eV": 4.88, "least_unscreened_plasma_energy_over_polarisations_eV": 3.46, "polarisation_of_plasmon_and_onset": "across c", "lowest_plasmon_eV": 12.24, "interband_onset_eV": null, "reflectance_percent": {"450 nm": 50, "550 nm": 57, "633 nm": 58, "650 nm": 57}, "permittivity_at_633_nm": {"ε1": -4.4, "ε2": 20}, "dip_in_reflectance": {"wavelength_nm": 460, "reflectance_percent": 49}, "interband_ε2": {"0.5 eV": 68, "0.75 eV": 60, "1 eV": 26, "1.25 eV": 14, "1.5 eV": 10, "2 eV": 19, "3 eV": 13, "5 eV": 4.6}, "plasmonic_quality_−ε1/ε2_at_633_nm": 0.22, "colour_CIELAB": {"L*": 80, "a*": 0, "b*": 5, "C*": 5}, "sunlight_absorbed_by_an_opaque_piece_percent": 36, "daylight_through_a_10_nm_film_percent": 28, "width_of_hyperbolic_range_eV": 0.0, "absorption_of_a_small_sphere_in_water_um2_per_um3": {"400 to 700 nm": 18, "700 to 1350 nm": 7.1}, "mean_interband_ε2_from_800_to_2500_nm": 34}, "structure": {"cell": {"a": 4.365, "c": 11.263}, "sites": [["Sr", "2g", 0, 0.5, 0.2478], ["Ag", "1a", 0, 0, 0], ["Ag", "2g", 0, 0.5, 0.6361], ["Al", "1c", 0.5, 0.5, 0.5], ["Al", "1d", 0, 0, 0.5], ["Al", "2g", 0, 0.5, 0.8695], ["Si", "1b", 0.5, 0.5, 0]], "relaxed_in": "r²SCAN", "starting_structure": "a calculated one from the Alexandria database"}, "ground_state": {"method": "r²SCAN", "program": "dft", "energy_above_hull_meV_per_atom": 88, "magnetic_order": "none"}, "notes_on_the_results": {"notes": ["The free electrons' plasma energy is 4.88 eV (5.5 across c and 3.5 along c). The plasmon is given for light polarised across c, where the crystal conducts best. That polarisation's ε₁ first rises through zero at 1.58 eV, but with an ε₂ of 13 that is too damped to count as a plasmon. The lowest zero that is sharp, or has little loss, is the plasmon at 12.24 eV.", "Up to 8 eV, the mean ε₂ of the transitions between bands has a local peak of 20 at 1.9 eV. For light polarised across c, the ε₂ of the transitions between bands is already over 1 at 0.3 eV, the lowest energy that is looked at, so no onset is given. A clear window, in which it stays under 1 just above the plasmon, is looked for only where the plasmon lies under 5 eV.", "At 633 nm, depending on the polarisation, it reflects 61% across c and 51% along c, a contrast of 9 points by the unrounded values.", "Between 0.5 and 5 eV, a small sphere of it in water absorbs with its most prominent peak at 1.52 eV, where its cross-section for each volume is 13 μm² per μm³ and ε is −3.1 + 11i for the polarisation that absorbs most. By 5 eV that cross-section has risen further, to 119. The sphere's plasmon needs ε₁ near −3.5 and a small ε₂.", "From 2.34 eV to 2.91 eV, ε₁ is negative for one polarisation and positive for another, and that is the widest of several such stretches. But to count as hyperbolic it has to be larger in size than ε₂ in both, and no such range is 0.05 eV wide. Within that stretch it comes nearest at 2.68 eV, where ε is −4.3 + 12i across c and 3.1 + 11i along c."]}, "run_times": {"this_property": ["r²SCAN single point with independent-particle optics (10 atoms, 294 k-points, 147-point k-mesh for the optics, 121 bands, k·p interpolation between the k-points): 64 s on 4 vCPUs (AMD EPYC)."]}}